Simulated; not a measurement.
{"formula": "In2AlSb3", "space_group": "I-4m2", "property": "point defect", "of": {"defect": "Sb on In's site"}, "method": {"name": "HSE06 supercell at one k-point, with the atoms held where r²SCAN+rVV10 left them after a search in PBEsol, and corrected for its size", "program": "VASP 6.6.1, with our DFT code for the band gap and the permittivities, our DFT code for the step to the valence-band top, and pydefect 0.10.1 for the correction", "known_error": "This sort of defect wasn't checked systematically, but donors' levels deeper than 0.1 eV were 0.3 eV from measured ones on average, and anion vacancies' 0.5 eV. Any check of this hybrid's levels against measurement, here or in the notes, used r²SCAN's step from the supercell's highest filled level to the valence-band top. None was repeated with the hybrid's own step, which is used here. That step is calculated in our DFT code, and is taken to be the same in VASP."}, "notes": ["Charges from +2 to −4 were calculated, in a supercell of 54 atoms whose images lie 13.6 Å apart. There, at one mean-value k-point, away from Γ, VASP relaxed 26 defect structures with PBEsol, and then, with r²SCAN+rVV10, the best at each charge that the defect held. A relaxation stops, often at its first step in the second functional, once it is predicted to gain under 4 meV more in the first or 8 meV in the second, and that gain is counted. One that runs out of steps may have up to 50 meV left. The size correction (after Kumagai and Oba) uses a static permittivity of 14.4 to 14.7 by axis.", "Only the nearest neighbours are listed, so longer bonds may be left out.", "The remaining notes are on the crystal's structure and ground state.", "Without spin–orbit coupling, a narrow gap in r²SCAN+rVV10 of a compound of Sb, Te, Hg or Tl can be too wide as well as too narrow.", "With spin–orbit coupling a gap in r²SCAN+rVV10 is usually too narrow, so it needn't be nearer the real one than the gap without."], "caution": "Some of these results are doubtful; see the notes after them.", "structure": {"cell": {"a": 4.519, "c": 19.214}, "sites": [["In", "4e", 0, 0, 0.3365], ["Al", "2a", 0, 0, 0], ["Sb", "2c", 0, 0.5, 0.25], ["Sb", "4f", 0, 0.5, 0.5762]], "relaxed_in": "r²SCAN+rVV10", "starting_structure": "a calculated one, made by putting other elements into a structure from the Materials Project or the Crystallography Open Database and relaxing it with the learned potential PET-OMat"}, "values": {"host_band_gap_eV": 0.94, "stable_charges": [2, 1, 0], "transition_levels": [{"charges": "+2/+1", "above_valence_band_eV": 0.26, "below_conduction_band_eV": 0.68}, {"charges": "+1/0", "above_valence_band_eV": 0.61, "below_conduction_band_eV": 0.33}]}, "ground_state": {"method": "r²SCAN+rVV10", "program": "our DFT code", "energy_above_hull_meV_per_atom": 8, "magnetic_order": "none"}, "notes_on_the_results": {"notes": ["VASP then ran HSE06 on four of the defect's structures and on the perfect cell, with the atoms held. Those are the states that were stable in r²SCAN or might become so, and the hybrid hasn't tested any other charge. The valence-band top is the perfect cell's highest level, moved by HSE06's own step from its k-point to the true top, and the gap of 0.9 eV is HSE06's by our DFT code. These values leave out spin–orbit coupling, which narrows the ground state's gap by 0.21 eV. The step from the perfect cell's highest filled level to the valence-band top is 0.21 eV, by two HSE06 runs in our DFT code on r²SCAN+rVV10's structures: the perfect supercell at its one k-point, and the crystal's own cell on a k-mesh. Having only one k-point shifts that level, usually downwards through the exact exchange, and counting the step from it cancels that error.", "As the Fermi level rises through the gap, the defect's charge goes from +2 to +1, then 0. (+2/+1) lies 0.26 eV above the valence-band top and 0.68 eV below the conduction-band bottom. (+1/0) lies 0.61 eV above the valence-band top and 0.33 eV below the conduction-band bottom. No negative state was found to be stable in the gap (though the crossing (0/−1) lies only 0.39 eV inside the conduction band).", "Counting from the valence-band top, the study from r²SCAN+rVV10's energies, in the same gap, has (+2/+1) at 0.16 eV; (+1/0) at 0.54 eV.", "At a charge of +2, it has 4 Sb at 2.85 to 2.88 Å, where In had 4 Sb at 2.81 Å. At a charge of +1, with one unpaired electron and 80% of the atoms' spin on five Sb, it has 4 Sb at 2.88 to 2.92 Å, where In had 4 Sb at 2.81 Å. At a charge of 0, it has 4 Sb at 2.88 to 2.95 Å, where In had 4 Sb at 2.81 Å, and lies 0.3 Å off the site.", "At a charge of −4 at least one starting structure didn't settle, or rearranged the whole cell, and is left out. That near the valence-band top, and at so high a charge, (+2/+1) may not lie in the gap at all, given the error of the correction for the cell's size."]}, "run_times": {"this_property": ["Our DFT code, r²SCAN single point, 2 runs (6 atoms): 7 s (75 k-points) and 12 s (243 k-points) on 4 vCPUs (AMD EPYC).", "Our DFT code, r²SCAN single point with band energies, 3 runs (6 atoms, 147 k-points): from 7 s (bands at 4 k-points) to 18 s (bands at 65 k-points) on 4 vCPUs (AMD EPYC), summing to 33 s.", "Our DFT code, HSE06 single point (6 atoms, 72 k-points): 26 s on 16 vCPUs (AMD EPYC).", "Our DFT code, r²SCAN DFPT Γ-point phonons, permittivity and Born charges with their ground state (6 atoms, 243 k-points, further k-points of its own for the field's response): 49 s on 16 vCPUs (AMD EPYC).", "pydefect, finite-size charge corrections, 38 runs: 2 to 3 s each on 4 vCPUs, summing to 81 s.", "Our DFT code, HSE06 single point of the perfect supercell for the step to the valence-band top (54 atoms, 1 k-point): 38 s on 16 vCPUs (Intel Xeon).", "Our DFT code, HSE06 single point with band edges for the step to the valence-band top (6 atoms, 108 k-points): 25 s on 16 vCPUs (Intel Xeon).", "Its runs, timed or not, include those on the perfect crystal, and the semilocal search for the defect's structures."]}}